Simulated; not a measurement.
{"formula": "Ba3In2O5Cl2", "space_group": "I4/mmm", "property": "refractive index and optical absorption", "method": {"name": "r²SCAN by independent particles, moved to HSE06's gap, without excitons, local fields, phonons or spin–orbit coupling", "program": "dft", "known_error": "In our tests on 54 crystals with direct gaps over 1.2 eV, it missed the refractive index measured below the gap by 3% on average, while Abbe numbers were about a quarter too high, and absorption near the edge was often only half the measured."}, "notes": ["The onsets share the error of HSE06's gap. In our tests on 31 oxides and halides of Zn, Cd, Ga, In, Ge, Sn or Sb, HSE06's gap was nearly always narrower than the measured one, by 0.55 eV on average.", "The remaining notes are on the crystal's structure and ground state.", "The gap of an oxide of Zn, Cd, In or tetravalent Sn in r²SCAN is often half the real one."], "values": {"refractive_index_at_long_wavelengths": 1.92, "electronic_permittivity": 3.69, "refractive_index_at_589_nm": 1.96, "refractive_index_at_589_nm_by_polarisation": {"across c": 1.97, "along c": 1.94}, "birefringence_at_long_wavelengths": 0.022, "birefringence_at_589_nm": 0.026, "abbe_number": 30, "onset_of_direct_absorption_at_1_per_μm_eV": 3.87, "onset_above_band_gap_eV": 0.94, "onset_of_direct_absorption_at_10_per_μm_eV": 5.13, "direct_absorption_at_589_nm_per_μm": 0, "efficiency_of_an_ideal_solar_cell_0.5_μm_thick_by_direct_absorption_percent": 0.1}, "structure": {"cell": {"a": 4.254, "c": 25.125}, "sites": [["Ba", "2a", 0, 0, 0], ["Ba", "4e", 0, 0, 0.1605], ["In", "4e", 0, 0, 0.4177], ["O", "2b", 0, 0, 0.5], ["O", "8g", 0, 0.5, 0.0933], ["Cl", "4e", 0, 0, 0.2952]], "relaxed_in": "r²SCAN", "starting_structure": "a measured one from the Crystallography Open Database"}, "ground_state": {"method": "r²SCAN", "program": "dft", "energy_above_hull_meV_per_atom": 0, "magnetic_order": "none"}, "notes_on_the_results": {"notes": ["Every transition is moved up by 0.90 eV, which makes the least direct gap 3.86 eV, as in HSE06. The band gap in HSE06 is 2.93 eV, and without phonons nothing is absorbed between the two.", "The transition across r²SCAN's least direct gap, at Γ, is allowed: its Kane energy 2|p|²/m is 3.98 eV, as a mean over polarisations (6.0 across c and 0.00 along c). That is summed over the 2 transitions within about 0.03 eV of the lowest. Another strong transition lies only 0.09 eV higher, and isn't counted.", "Some polarisation reaches 1 per μm at 3.86 eV, and at 3.96 eV all of them do, a spread of 0.10 eV. By axis, it is first reached at 3.86 eV across c and 3.96 eV along c.", "Up to 11 eV, the mean ε₂, smoothed, has peaks of 0.74 at 4.2 eV, 4.5 at 7.5 eV and 5.3 at 9.4 eV.", "Sunlight (AM1.5G) offers 2.3 mA/cm² above the band gap of 2.93 eV, of which a film 500 nm thick on a mirror, with no reflection at its front, absorbs 0.0 by direct transitions. With only the radiative loss of a perfect absorber with that gap, a film's efficiency would be 0.1%. With so indirect a gap a real film also absorbs with a phonon's help, as silicon does, and could be far more efficient."]}, "run_times": {"this_property": ["HSE06 single point with band energies (12 atoms, 49 k-points, bands at 3 k-points): 14 s on 16 vCPUs (AMD EPYC).", "r²SCAN single point with independent-particle optics, 2 runs (12 atoms, 100 k-points): 10 s (1 k-point for the optics, 37 empty bands) and 4.4 min (60 empty bands) on 4 vCPUs (AMD EPYC).", "Together these used 22 vCPU-minutes."]}}